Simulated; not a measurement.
{"material": "amorphous Si₆₆C₂₉O₅ at 2.501 g/cm³", "family": "covalent amorphous films", "design": {"base": "Si", "second": "O", "second_percent": 5, "third": "C", "third_percent": 29, "fourth": null, "fourth_percent": 0, "packing": 101}, "nominal_atomic_percent": {"C": 29.0, "O": 5.0, "Si": 66.0}, "method": "One cell of this glass, which learned potentials quenched from the melt and DFT then relaxed. One cell's values scatter about the glass's. Springs hindered gas molecules from forming while it was hot, and O from bonding to C or H. The density is an input. So fast a quench leaves far more dangling bonds than a real film has, and the composition may really crystallise or unmix. VASP then calculated the cells in r²SCAN+rVV10 at one k-point, without spin. A cell counts as relaxed if no force is over 0.15 eV/Å. A learned potential proposes how the ions follow a strain or a field, and directions in which it slides are pinned. That can leave one cell's modulus a fifth too high. The moduli are Voigt's averages, an upper bound. Neighbours are counted within 0.4 Å of the sum of their covalent radii but not across four-membered rings, and their means are over the atoms other than hydrogen. The mean bond length averages each kind of bond's median, and leaves out bonds to hydrogen. The formation energy is from the elements' crystals and molecules, whose runs had their own cutoff and k-meshes, with no correction. The electrons' responses are plain r²SCAN's. The spectrum is of independent electrons on a finer mesh, with the empty bands raised by HSE06's shift. The index is at 633 nm, from ε∞ in a finite field, with that spectrum's dispersion. A defect's absorption can pull a cell's index below √ε∞.", "check_against_measurements": {"summary": "Against measurements on deposited films, at their measured densities, this method's mean error, and its root-mean-square error in a change, were: Young's modulus 15% high and 31% (9 cases, and 4 with no value); index 31% high and 76% (10 cases, and 7 with no value); dielectric constant κ 4% low and 23% (13 cases, and 1 with no value). Over amorphous materials of all sorts, they were 1% high and 2% for 50 bond lengths, and 1% high and 13% for 53 coordination numbers. The index did no better than predicting no change. No formation energy or thermal conductivity was compared.", "properties": {"Young's modulus": {"bar": "missed, with an error in a change of 31%, against a bar of 22% and 143% for predicting no change", "least_change_taken_as_resolved": "37%"}, "dielectric constant κ": {"bar": "missed, with an error in a change of 23%, against a bar of 15% and 40% for predicting no change", "least_change_taken_as_resolved": "27%"}, "mean bond length": {"bar": "missed, with an error in a change of 2.7% among films, against a bar of 2% and 22% for predicting no change", "least_change_taken_as_resolved": "4%"}, "mean coordination number": {"bar": "missed, with an error in a change of 13% (15% among films), against a bar of 10% and 69% for predicting no change", "least_change_taken_as_resolved": "17%"}}, "failed": {"refractive index": "an error in a change of 76%, against a bar of 3.5% and 18% for predicting no change"}}, "atoms_in_the_cell": {"C": 29, "O": 5, "Si": 66}, "density_g_per_cm3": 2.501, "youngs_modulus_gpa": 176.508, "mean_coordination": 3.88, "mean_bond_length_angstrom": 2.085, "formation_energy_ev_per_atom": -0.027, "pressure_gpa": -4.312, "bulk_modulus_gpa": 93.146, "shear_modulus_gpa": 74.528, "failures": [], "structure_from_the_learned_potential": {"cubic_cell_side_angstrom": 11.485, "positions_angstrom": {"C": [[4.076, 7.654, 1.957], [7.404, 8.571, 8.982], [7.817, 4.86, 3.945], [1.719, 6.408, 0.416], [8.937, 2.516, 5.739], [4.734, 4.311, 8.617], [8.635, 3.995, 0.878], [5.421, 0.626, 4.716], [5.936, 2.932, 2.637], [2.503, 3.674, 10.703], [7.469, 2.942, 8.56], [9.333, 7.229, 11.136], [1.736, 5.683, 3.76], [3.33, 1.553, 1.274], [5.816, 3.43, 5.843], [1.959, 5.591, 8.325], [5.619, 3.38, 11.29], [6.431, 5.716, 1.511], [3.257, 2.905, 4.04], [10.941, 4.604, 10.776], [3.636, 4.636, 1.72], [2.802, 2.576, 7.813], [7.206, 5.581, 10.026], [4.395, 6.247, 10.752], [7.063, 6.659, 6.217], [10.849, 6.061, 1.99], [6.76, 8.046, 3.441], [0.935, 3.542, 1.752], [4.885, 5.664, 4.089]], "O": [[3.354, 4.771, 6.149], [6.5, 7.932, 0.05], [5.859, 0.516, 0.755], [4.976, 1.597, 9.364], [10.678, 4.217, 4.192]], "Si": [[6.291, 7.522, 7.767], [5.342, 6.952, 0.71], [2.865, 11.292, 2.204], [7.641, 7.367, 10.433], [4.278, 8.593, 7.415], [8.764, 1.649, 3.923], [0.684, 4.967, 7.159], [4.684, 10.765, 8.195], [10.618, 5.212, 9.021], [9.174, 9.397, 8.754], [7.032, 4.597, 0.145], [2.113, 1.54, 4.838], [10.459, 7.518, 9.589], [4.032, 4.485, 11.416], [5.146, 2.425, 4.293], [3.78, 11.247, 4.442], [6.355, 5.176, 5.168], [8.762, 5.992, 6.785], [6.07, 0.301, 6.5], [0.511, 7.441, 1.352], [8.579, 11.235, 10.201], [0.76, 6.483, 5.258], [11.413, 9.801, 5.322], [4.281, 3.674, 6.962], [10.182, 1.676, 7.092], [10.036, 8.595, 0.763], [3.401, 1.17, 8.966], [10.165, 7.776, 4.948], [7.827, 3.405, 2.669], [2.714, 6.277, 2.058], [7.21, 2.428, 6.721], [5.49, 5.882, 9.243], [3.231, 4.772, 4.519], [0.813, 11.386, 3.59], [1.607, 8.422, 6.227], [8.975, 1.952, 9.236], [9.037, 10.639, 1.072], [1.14, 2.567, 6.801], [3.557, 9.238, 0.952], [2.837, 4.127, 8.954], [9.85, 10.754, 6.818], [6.496, 10.166, 9.703], [2.836, 7.405, 10.747], [2.29, 1.801, 11.151], [3.682, 8.972, 5.197], [9.842, 5.543, 0.515], [5.717, 10.321, 0.494], [7.636, 8.094, 5.122], [7.78, 10.302, 5.872], [5.229, 1.988, 1.091], [7.604, 6.425, 2.792], [5.783, 3.011, 9.468], [7.069, 11.467, 3.972], [4.895, 7.567, 3.654], [0.083, 2.025, 0.943], [7.058, 9.743, 2.375], [9.894, 3.063, 11.172], [5.272, 4.703, 2.516], [1.134, 4.619, 0.081], [9.705, 7.325, 2.711], [2.719, 3.073, 2.241], [8.277, 4.719, 8.718], [10.396, 0.603, 2.462], [0.223, 4.765, 2.988], [9.252, 4.329, 5.085], [2.336, 7.382, 8.383]]}}, "structure_relaxed_by_dft": {"cubic_cell_side_angstrom": 11.485, "positions_angstrom": {"C": [[4.079, 7.654, 1.961], [7.472, 8.572, 9.009], [7.788, 4.842, 3.939], [1.78, 6.438, 0.445], [8.954, 2.514, 5.73], [4.726, 4.326, 8.598], [8.6, 3.934, 0.889], [5.437, 0.613, 4.749], [5.923, 2.907, 2.626], [2.49, 3.669, 10.692], [7.471, 2.992, 8.543], [9.219, 7.255, 11.348], [1.744, 5.714, 3.728], [3.326, 1.544, 1.26], [5.802, 3.419, 5.835], [1.919, 5.592, 8.31], [5.607, 3.374, 11.279], [6.434, 5.71, 1.504], [3.246, 2.891, 4.039], [10.922, 4.612, 10.794], [3.644, 4.626, 1.708], [2.8, 2.568, 7.805], [7.206, 5.585, 10.028], [4.401, 6.231, 10.743], [7.082, 6.649, 6.215], [10.85, 6.08, 1.892], [6.765, 8.05, 3.441], [0.946, 3.542, 1.744], [4.88, 5.65, 4.082]], "O": [[3.323, 4.763, 6.138], [6.436, 7.954, 0.043], [5.876, 0.526, 0.723], [4.989, 1.609, 9.326], [10.664, 4.283, 4.108]], "Si": [[6.345, 7.528, 7.773], [5.325, 6.934, 0.714], [2.887, 11.276, 2.199], [7.621, 7.371, 10.478], [4.346, 8.601, 7.387], [8.771, 1.644, 3.932], [0.612, 4.964, 7.168], [4.725, 10.768, 8.197], [10.566, 5.254, 9.05], [9.279, 9.391, 8.886], [7.019, 4.58, 0.138], [2.098, 1.53, 4.857], [10.547, 7.504, 9.913], [4.03, 4.471, 11.398], [5.145, 2.412, 4.287], [3.792, 11.24, 4.444], [6.339, 5.162, 5.165], [8.842, 5.996, 6.703], [6.107, 0.291, 6.535], [0.213, 7.319, 0.601], [8.573, 11.291, 10.205], [0.803, 6.485, 5.255], [11.432, 9.778, 5.372], [4.272, 3.669, 6.951], [10.198, 1.667, 7.1], [9.881, 8.686, 1.034], [3.415, 1.171, 8.956], [10.139, 7.764, 5.041], [7.801, 3.383, 2.672], [2.738, 6.252, 2.046], [7.211, 2.436, 6.715], [5.496, 5.895, 9.237], [3.224, 4.769, 4.506], [0.805, 11.371, 3.595], [1.664, 8.414, 6.26], [8.979, 1.987, 9.235], [8.95, 10.759, 1.098], [1.122, 2.562, 6.801], [3.609, 9.245, 0.925], [2.838, 4.132, 8.944], [9.894, 10.733, 6.893], [6.54, 10.181, 9.705], [2.893, 7.413, 10.727], [2.294, 1.793, 11.131], [3.712, 8.961, 5.18], [9.749, 5.492, 0.559], [5.723, 10.337, 0.475], [7.621, 8.107, 5.124], [7.82, 10.305, 5.913], [5.224, 1.989, 1.078], [7.6, 6.41, 2.799], [5.777, 3.035, 9.451], [7.087, 11.453, 3.992], [4.898, 7.543, 3.647], [0.093, 2.025, 0.928], [7.013, 9.754, 2.377], [9.889, 3.048, 11.176], [5.276, 4.688, 2.51], [1.139, 4.614, 0.089], [9.742, 7.25, 2.801], [2.726, 3.063, 2.238], [8.302, 4.76, 8.716], [10.412, 0.633, 2.471], [0.238, 4.806, 2.919], [9.254, 4.331, 5.03], [2.395, 7.372, 8.363]]}}, "run_times": ["melt and quenches on learned NEPs in LAMMPS, and an anneal on PET-MAD-S 1.6, 6 runs (100 atoms): 5,786 to 7,312 s each on 4 vCPUs (AMD EPYC).", "r²SCAN+rVV10 relaxation in VASP, 6 runs (100 atoms): 434 to 1,703 s each on 16 vCPUs (AMD EPYC, Intel Xeon).", "r²SCAN response to a field in VASP, with no result, 2 runs: 58 to 89 s each on 16 vCPUs (AMD EPYC).", "r²SCAN+rVV10 elastic constants in VASP, 6 runs (100 atoms): 868 to 1,267 s each on 16 vCPUs (AMD EPYC).", "HSE06 levels in VASP, 4 runs (100 atoms): 110 to 662 s each on 16 vCPUs (AMD EPYC).", "r²SCAN optical spectrum in VASP, 4 runs (100 atoms): 421 to 602 s each on 16 vCPUs (AMD EPYC, Intel Xeon).", "r²SCAN response to a field in VASP, 2 runs (100 atoms): 1,291 to 2,496 s each on 16 vCPUs (AMD EPYC).", "r²SCAN+rVV10 force constants in VASP, 2 runs (100 atoms): 551 to 700 s each on 16 vCPUs (AMD EPYC)."]}